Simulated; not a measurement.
{"formula": "CdP2", "space_group": "Pna2_1", "property": "electric field gradients and quadrupole couplings", "method": {"name": "r²SCAN", "program": "dft", "known_error": "In our tests on 74 crystals, 83 quadrupole couplings of various elements lay typically 10% from the measured ones, and within 25% four times in five, though small ones can be far off."}, "notes": ["The gradients are for atoms at rest. Vzz is the tensor's principal value of largest size. A site's number counts its element's sites in the structure's order.", "The remaining notes are on the crystal's structure and ground state.", "The gap in r²SCAN is typically 20 to 30% too narrow, by our tests."], "caution": "Some of these results are doubtful; see the notes after them.", "structure": {"cell": {"a": 9.932, "b": 5.434, "c": 5.202}, "sites": [["Cd", "4a", 0.1521, 0.101, 0], ["P", "4a", 0.0065, 0.7259, 0.1488], ["P", "4a", 0.1201, 0.441, 0.3456]], "relaxed_in": "r²SCAN", "starting_structure": "a measured one from the Crystallography Open Database"}, "values": {"sites": {"Cd": {"Vzz_1e21_V_per_m2": -5.57, "asymmetry": 0.4, "Vzz_axis": "at 17° to its shortest bond (to P)"}, "P1": {"Vzz_1e21_V_per_m2": -8.7, "asymmetry": 0.82}, "P2": {"Vzz_1e21_V_per_m2": -7.92, "asymmetry": 0.86}}}, "ground_state": {"method": "r²SCAN", "program": "dft", "energy_above_hull_meV_per_atom": 0, "magnetic_order": "none"}, "notes_on_the_results": {"notes": ["Where the asymmetry is near 1, Vzz's sign and axis say little."]}, "run_times": {"this_property": ["r²SCAN single point with electric field gradients (12 atoms, 144 k-points): 10 s on 4 vCPUs (AMD EPYC)."]}}